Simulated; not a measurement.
{"formula": "MgO2", "space_group": "Pa-3", "property": "point defect", "of": {"defect": "S on O's site"}, "method": {"name": "HSE06 supercell at one k-point, with the atoms held where r²SCAN left them after a search in PBEsol, and corrected for its size", "program": "VASP 6.6.1, with our DFT code for the band gap and the permittivities, and pydefect 0.10.1 for the correction", "known_error": "This sort of defect wasn't checked systematically, but donors' levels deeper than 0.1 eV were 0.3 eV from measured ones on average, and anion vacancies' 0.5 eV; it binds localised holes less deeply than our study in r²SCAN, by up to 2 eV in the widest gaps."}, "notes": ["An electron that might trap itself beside it wasn't sought. Only the nearest neighbours are listed, so longer bonds may be left out.", "The remaining notes are on the crystal's structure and ground state.", "The gap in r²SCAN is typically 20 to 30% too narrow, by our tests."], "caution": "Some of these results are doubtful; see the notes after them.", "values": {"host_band_gap_eV": 6.36, "stable_charges": null, "transition_levels": [{"charges": "+1/0", "above_valence_band_eV": 0.81, "below_conduction_band_eV": 5.54}, {"charges": "0/-1", "above_valence_band_eV": null, "below_conduction_band_eV": null}, {"charges": "-1/-2", "above_valence_band_eV": null, "below_conduction_band_eV": null}]}, "structure": {"cell": {"a": 4.834}, "sites": [["Mg", "4a", 0, 0, 0], ["O", "8c", 0.4112, 0.4112, 0.4112]], "relaxed_in": "r²SCAN", "starting_structure": "a calculated one from the Materials Project"}, "ground_state": {"method": "r²SCAN", "program": "our DFT code", "energy_above_hull_meV_per_atom": 121, "magnetic_order": "none"}, "notes_on_the_results": {"notes": ["Charges from +2 to −2 were calculated, in a supercell of 96 atoms whose images lie 9.7 Å apart. There, at one mean-value k-point, away from Γ, VASP relaxed 18 defect structures with PBEsol, and then, with r²SCAN, the best at each charge that the defect held. A relaxation stops, often at its first step in the second functional, once it is predicted to gain under 4 meV more in the first or 8 meV in the second, and that gain is counted. One that runs out of steps may have up to 50 meV left. The size correction (after Kumagai and Oba) uses a static permittivity of 6.3.", "VASP then ran HSE06 on four of the defect's structures and on the perfect cell, with the atoms held. Those are the states that were stable in r²SCAN or might become so, and the hybrid hasn't tested any other charge. The valence-band top is the perfect cell's highest level, moved by r²SCAN's step from its k-point to the true top, and the gap of 6.4 eV is HSE06's by our DFT code.", "The study in r²SCAN has these doubts. At a charge of −1, but for the move of the conduction-band bottom to HSE06's, electrons are bound hardly more deeply than in the perfect crystal, if at all, and may lie on the host. So that charge isn't counted. By this method a hole also traps itself in the perfect crystal, by 1.03 eV, so no more than the rest of its depth binds it to the defect. Whether a charge more negative than 0 is stable isn't known, since that turns on an energy that this method can't give. The hybrid ran only on its structures, so a level beside a charge of −1 isn't settled here either.", "As the Fermi level rises through the gap, the defect's charge seems to go from +1 to 0, then −1, then −2. (+1/0) lies 0.81 eV above the valence-band top and 5.54 eV below the conduction-band bottom. (0/−1) isn't settled, and came out 2.92 eV above the valence-band top and 3.43 eV below the conduction-band bottom. (−1/−2) isn't settled, and came out 4.80 eV above the valence-band top and 1.56 eV below the conduction-band bottom.", "Counting from the valence-band top, the study from r²SCAN's energies, in the same gap, has (+1/0) at 1.47 eV; (0/−1) at 2.67 eV; (−1/−2) at 4.76 eV. That study's energy at a charge of +1 isn't plain r²SCAN's, whose self-interaction tends to spread a carrier. The trapped hole's energy is taken from its orbital, as calculated in the same structure without that carrier. Not all of that study's levels are settled.", "At a charge of 0, it has 4 O at 1.45 Å, where O had 1 O at 1.49 Å, and lies 0.7 Å off the site, and 3 O atoms have moved 1.5 Å towards the defect's site. At a charge of −1, with one unpaired electron and 93% of the atoms' spin on two O, it has 4 O at 1.46 Å, where O had 1 O at 1.49 Å, and lies 0.7 Å off the site, and 2 O atoms have moved 1.5 to 1.7 Å towards the defect's site. At a charge of +1, with one unpaired electron and 94% of the atoms' spin on two O, it has 4 O at 1.45 Å, where O had 1 O at 1.49 Å, and lies 0.7 Å off the site, and 3 O atoms have moved 1.4 to 1.5 Å towards the defect's site. At a charge of −2, it has 3 O at 1.52 to 1.56 Å, where O had 1 O at 1.49 Å, and lies 0.7 Å off the site, and one O atom has moved 2.2 Å towards the defect's site.", "At a charge of −1, HSE06 leaves a force of 1.7 eV/Å, net of any in the perfect cell, on an atom, so that state might gain up to some tenths of an eV by relaxing. With self-interaction taken out, the study in r²SCAN traps a hole 1.47 eV from the valence-band top, at a charge of +1. Methods can differ by half an eV or more on such a carrier, even on one structure.", "HSE06 often makes so wide a gap too narrow, by a few tenths of an eV or, in the widest, by over 2 eV, so levels may lie further from one edge or both than is given, and one just inside the true gap may be missed."]}, "run_times": {"this_property": ["Our DFT code, r²SCAN single point (12 atoms, 5×5×5 k-mesh): 5 s on 4 vCPUs (AMD EPYC).", "Our DFT code, HSE06 single point with band energies (12 atoms, 54 k-points, bands at 2 k-points): 20 s on 16 vCPUs (AMD EPYC).", "Our DFT code, r²SCAN single point with band energies (12 atoms, 250 k-points, bands at 4 k-points): 7 s on 4 vCPUs (AMD EPYC).", "Our DFT code, r²SCAN DFPT Γ-point phonons, permittivity and Born charges with their ground state (12 atoms, 5×5×5 k-mesh, further k-points of its own for the field's response): 13 s on 16 vCPUs (AMD EPYC).", "pydefect, finite-size charge corrections, 32 runs: 1 to 6 s each on 4 vCPUs, summing to 80 s.", "Its runs, timed or not, include those on the perfect crystal, and the semilocal search for the defect's structures."]}}